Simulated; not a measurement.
{"formula": "Ti2InAl", "space_group": "Pmmn", "property": "a calculation that gave no result", "of": {"calculation": "magnetocrystalline anisotropy", "settings": {"functional": "r2SCAN", "self-consistent": false}}, "method": {"name": "magnetocrystalline anisotropy, for the crystal as relaxed in r²SCAN", "program": "dft"}, "notes": ["The remaining notes are on the crystal's structure and ground state.", "r²SCAN can give a metal moments that are too large, or that the real one lacks, and can choose the wrong order."], "structure": {"origin_choice": 2, "cell": {"a": 4.741, "b": 5.895, "c": 5.096}, "sites": [["Ti", "4e", 0.25, 0.5003, 0.1512], ["In", "2a", 0.25, 0.25, 0.6533], ["Al", "2b", 0.25, 0.75, 0.6715]], "relaxed_in": "r²SCAN", "starting_structure": "a calculated one from the Open Quantum Materials Database"}, "ground_state": {"method": "r²SCAN", "program": "dft", "energy_above_hull_meV_per_atom": 62, "magnetic_order": "antiferromagnetic"}, "notes_on_the_results": {"notes": ["The anisotropy is not settled, since the spins' response to spin–orbit coupling could not be solved.", "The remaining notes are on the crystal's structure and ground state.", "Another structure of this formula, one from OQMD in space group P4/mmm, lies 62 meV per atom below the crystal."]}, "run_times": {"this_calculation": ["r²SCAN single point with force-theorem magnetic anisotropy, stopped by an error (16 atoms, 128 k-points, spin-polarised): 59 s on 16 vCPUs (Intel Xeon)."]}}